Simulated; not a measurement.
{"formula": "Zr5Zn4", "space_group": "P6_3/mcm", "property": "plasma frequency and Fermi velocity", "method": {"name": "r²SCAN", "program": "The DFT code and BoltzTraP2 26.3.1", "known_error": "In our tests on 28 metals, its plasma frequencies missed the measured ones by 13% in the median and were mostly too high, most of all in the magnets Fe and FeSn, at 1.7 and 2.6 times the measured."}, "notes": ["BoltzTraP2 interpolated the bands from 1484 irreducible k-points. The sums over the Fermi surface are at 300 K, without spin–orbit coupling. The plasma frequency is Drude's, unscreened. All electrons are taken to have one mean free path λ, which isn't calculated. Correlations that make electrons heavier are left out.", "These are the figures of the magnetic order that is given, and can change much with that order."], "caution": "The crystal's structure or ground state is in some doubt; see the notes after the results.", "values": {"plasma_frequency_eV": 2.14, "rms_fermi_velocity_1e5_m_per_s": 2.22, "resistivity_times_mean_free_path_1e-16_ohm_m2": 26.0, "lowest_plasma_frequency_eV": 1.97, "highest_plasma_frequency_eV": 2.44, "resistivity_times_mean_free_path_along_best_axis_1e-16_ohm_m2": 19.0, "resistivity_times_mean_free_path_along_worst_axis_1e-16_ohm_m2": 31.8}, "structure": {"cell": {"a": 8.31, "c": 5.761}, "sites": [["Zr", "4d", "1/3", "2/3", 0], ["Zr", "6g", 0.2989, 0, 0.25], ["Zn", "2b", 0, 0, 0], ["Zn", "6g", 0.637, 0, 0.25]], "relaxed_in": "r²SCAN", "starting_structure": "a calculated one from the Alexandria database"}, "ground_state": {"method": "r²SCAN", "program": "dft", "energy_above_hull_meV_per_atom": 55, "magnetic_order": "antiferromagnetic"}, "notes_on_the_results": {"notes": ["The plasma frequency is 1.97 eV in the ab plane and 2.44 along c, with a root mean square of 2.14. On their own k-mesh, these sums have 0.68 states per eV and atom at the Fermi level.", "The resistivity times λ is 31.8 × 10⁻¹⁶ Ω m² in the ab plane and 19.0 along c, with a harmonic mean of 26.0.", "The remaining notes are on the crystal's structure and ground state.", "DFT often gives a metal weak moments that the real one lacks, so this one's may not be real."]}, "run_times": {"this_property": ["r²SCAN single point with band energies, 11 runs (18 atoms, 324 k-points, spin-polarised): from 42 s (bands at 44 k-points) to 2.1 min (bands at 591 k-points) on 16 vCPUs, summing to 15 min.", "BoltzTraP2, band interpolation and Boltzmann transport, 5 runs (18 atoms): from 5 s (20 bands, 44 irreducible k-points) to 22 s (22 bands, 1,484 irreducible k-points) on 4 vCPUs (AMD EPYC), summing to 46 s.", "Together these used 3.9 vCPU-hours."]}}